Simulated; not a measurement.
{"formula": "LaTe2", "space_group": "Pma2", "property": "core-level shift in X-ray photoemission", "of": {"line": "La 3d", "reference": "fcc lanthanum, in space group 225"}, "method": {"name": "r²SCAN without spin–orbit coupling, with a core electron lifted to the Fermi level on one atom in a supercell of 48 atoms, and the valence electrons relaxed (ΔSCF). Our own script subtracts the reference crystal's result", "program": "VASP 6.6.1", "known_error": "We have set no line of La against a measurement, and it may miss by more than other elements' did. In our tests on 43 lines of metals it missed the measured shifts by 0.3 eV on average, and Pd's and Pt's in intermetallics were about 0.6 too high."}, "notes": ["A real line of La is often split, since a hole can change the filling of the f shell or couple to it, and this gives only one energy for it. The shell needn't screen the hole here as it does in the reference, which can itself shift the line by 1 eV or more. In our tests, a second code's shift was 0.7 eV lower than VASP's for La in LaN, and 1.2 for Ce in CeO₂.", "The sites of La are numbered as the structure lists them, and a value without a site is the mean over its atoms.", "A positive shift is a higher binding energy than the reference's. The initial-state part is from the level's depth in the ground state, and the screening part is positive where the hole is screened less well than in the reference. Satellites, vibrations and surfaces are left out.", "The level's depth is from the crystal's own cell, and the screening part from two runs of the supercell with the same settings, with the hole and without. There the hole's atom is a species of its own, and the others may have softer PAW files.", "The reference was calculated at its structure as relaxed in r²SCAN.", "The remaining notes are on the crystal's structure and ground state.", "A measured crystal that otherwise matches it is reported with a distortion to a lower symmetry, which the calculated one lacks."], "caution": "The crystal's structure or ground state is in some doubt; see the notes after the results.", "values": {"binding_energy_shift_eV": 0.1, "initial_state_part_eV": 0.45, "screening_part_eV": -0.35, "binding_energy_shift_by_site_eV": {"La1": 0.11, "La2": 0.09}, "initial_state_part_by_site_eV": {"La1": 0.47, "La2": 0.44}, "screening_part_by_site_eV": {"La1": -0.36, "La2": -0.35}, "counted_from": "the Fermi level", "reference_counted_from": "the Fermi level"}, "structure": {"cell": {"a": 9.173, "b": 4.559, "c": 9.192}, "sites": [["La", "2a", 0, 0, 0], ["La", "2c", 0.25, 0.4763, 0.4528], ["Te", "2a", 0, 0, 0.36], ["Te", "2b", 0, 0.5, 0.7276], ["Te", "2c", 0.25, 0.494, 0.093], ["Te", "2c", 0.25, 0.9426, 0.7262]], "relaxed_in": "r²SCAN+rVV10", "starting_structure": "a calculated one from the Materials Project"}, "ground_state": {"method": "r²SCAN+rVV10", "program": "our DFT code", "energy_above_hull_meV_per_atom": 0, "magnetic_order": "none"}, "notes_on_the_results": {"notes": ["Only the shift is given, since we have no measured line of the reference to set a scale.", "The remaining notes are on the crystal's structure and ground state.", "The ground state's bands, in r²SCAN+rVV10, touch or overlap only slightly, and that functional can close a real gap."]}, "run_times": {"this_property": ["VASP, r²SCAN ground state with its core levels, 2 runs: 25 s (1 atom, 18×18×18 k-mesh) and 3.6 min (12 atoms, 224 k-points) on 16 vCPUs.", "VASP, r²SCAN ΔSCF core-level binding energy from a ground state and a core-hole run, 3 runs: from 32 min (27 atoms, 3×3×3 k-mesh) to 4.6 h (48 atoms, 16 k-points) on 16 vCPUs, summing to 9.0 h.", "Together these used 145 vCPU-hours.", "Its runs, timed or not, include those on its reference."]}}